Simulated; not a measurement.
{"property": "migration barrier, by several methods", "host": "SiC", "host_structure": "3C", "defect": "interstitial Co", "charge": 1, "unpaired_electrons": 2, "definition": "The highest point of the lowest path that was found on which the guest can travel without end in at least one direction, counted from the defect's lowest form (a form is a relaxed local minimum), at a fixed charge and spin. As for diffusion in equilibrium, the path needn't pass through that form, though a guest that starts there has to get out of it first. The guest may take a host atom's site while that atom stays beside it (within 3.3 Å for the lowest form, unless the path has a lower one, and about 4.7 Å on the way, or 0.3 Å more in the larger cell). It leaves out the energy to form the defect, and any trapping at others. That path is r²SCAN's, for travel in all three dimensions. A rough first look in r²SCAN tried the charges +3, +2, +1 and 0. This one was taken as the lowest of those over part of the gap. It needn't be the stable one at a given Fermi level.", "in_every_method": "The structures are r²SCAN's, in fixed supercells on the host's r²SCAN lattice, and the other methods' values are at those. A method shares the doubts of those that it builds on. There is no zero-point, thermal or spin–orbit term, and the two functionals have no added dispersion term. The number of unpaired electrons is held. A charged cell has a uniform background, and no correction, which would nearly cancel in a barrier.", "check_against_measurements": "Only the two functionals were set against measurements of anything like this defect. The search can miss a lower form or path, which no later method would mend, and a measured barrier can include trapping or be along a harder direction.", "methods": [{"method": "r²SCAN", "program": "dft", "how": "Plane-wave PAW DFT, on the host's r²SCAN lattice, with the supercell fixed and all atoms free. Forms were relaxed from many starts and joined by climbing-image elastic bands, in r²SCAN at 420 eV, in 128 sites with one mean-value k-point. The search then went on from its low forms and hops in 250 sites with one mean-value k-point. In all it took 170 relaxations and 113 bands in r²SCAN. r²SCAN's barrier is from single points on the deciding structures, at 520 eV with 2×2×2 k-points. Those runs were made earlier, and aren't among the times below.", "known_error": "It missed 10 loosely measured barriers of interstitials, most in nitrides, by 0.43 eV on average (at worst 1.15 too low).", "barrier_eV": 2.24}, {"method": "HSE06", "program": "dft", "how": "r²SCAN's value, plus the change from r²SCAN to HSE06 in self-consistent single points, in 128 sites at 520 eV with one mean-value k-point.", "known_error": "With its own structures it did about as well as r²SCAN on those.", "barrier_eV": 2.18}, {"method": "RPA+ on r²SCAN's orbitals", "program": "dft", "how": "r²SCAN's value, plus the change from r²SCAN to exact exchange with random-phase correlation and a local short-range correction, evaluated once on r²SCAN's orbitals. That is for the whole cell of 128 sites at 500 eV, without the cores' correlation, at the one k-point (½, ½, 0).", "known_error": "It wasn't checked on this sort of defect, and was no nearer than r²SCAN to other guests' measured barriers. Another k-point moved its change by up to 0.24 eV in a test with a small gap, and by 0.03 or less in four others.", "barrier_eV": 2.27, "each_run_with_its_scf": ["33.5 minutes on 32 vCPUs, with 31 GiB", "35.4 minutes on 32 vCPUs, with 31 GiB"]}, {"method": "RPA+ on HSE06's orbitals", "program": "dft", "how": "HSE06's value, plus the change from HSE06 to exact exchange with random-phase correlation and a local short-range correction, evaluated once on HSE06's orbitals. That is for the whole cell of 128 sites at 500 eV, without the cores' correlation, at the one k-point (½, ½, 0).", "known_error": "It wasn't checked on this sort of defect, and was no nearer than r²SCAN to other guests' measured barriers. Other k-points moved its change by up to 0.05 eV in five hops in Si and Ge.", "barrier_eV": 2.27, "each_run_with_its_scf": ["25.8 minutes on 60 vCPUs, with 50 GiB", "54.7 minutes on 60 vCPUs, with 50 GiB"]}, {"method": "CCSD(T) embedded in RPA+", "program": "dft", "how": "The value in RPA+ on HSE06's orbitals, plus the change when coupled cluster with singles, doubles and perturbative triples replaces it for 48 electrons on and around 1 Co, 4 C and 1 Si, in the same cell and at the same k-point. It keeps about 8 to 11 virtual natural orbitals for each occupied one, with an MP2 correction for more. The rest of the crystal stays in RPA+.", "known_error": "It wasn't checked on this sort of defect, and was no nearer than r²SCAN to other guests' measured barriers. A larger region or more virtual orbitals moved it by up to 0.03 eV in five simple closed-shell hops.", "doubts": ["Some of these results are doubtful; see the notes after them."], "barrier_eV": 2.51, "each_run_with_its_scf_and_rpa": ["99.0 minutes on 60 vCPUs, with 62 GiB", "94.6 minutes on 60 vCPUs, with 62 GiB"], "notes_on_the_results": {"doubts": ["The region's orbitals weren't clearly set apart from the rest in both structures, so the two regions may not be alike.", "The program warned of embedding_open_shell_cut, as given below."]}}], "warnings_in_those_runs": {"correlation_precision": "With these settings, the correlated method runs partly below double precision.", "embedding_open_shell_cut": "Energy differences, such as spin gaps, can be wrong by several tenths of an eV."}, "structures": {"about": "r²SCAN's places in the smaller cell, in Å, of the atoms near the change, at the minimum and then at the saddle, where like atoms are paired by nearness. The saddle needn't lie beside the minimum, so the arrows needn't show a single hop, and an atom's periodic image may be nearer to the guest than the place that is shown. A star marks CCSD(T)'s region.", "unit_cell_ang": [[4.356, 0.0, 0.0], [0.0, 4.356, 0.0], [0.0, 0.0, 4.356]], "supercell_ang": [[0.0, 8.713, 8.713], [8.713, 0.0, 8.713], [8.713, 8.713, 0.0]], "atoms": ["Co* 0.00 0.00 0.00 → -0.63 -0.58 0.77", "C* 1.06 -1.04 1.04 → 1.15 -1.13 0.88", "Si* -0.14 0.15 2.21 → -0.16 0.40 2.41", "C* -1.24 1.25 1.01 → -1.24 1.30 1.02", "C* -1.24 -1.01 -1.25 → -1.19 -1.01 -1.20", "C* 1.02 1.24 -1.24 → 0.98 1.18 -1.17", "Si -0.14 -2.21 -0.15 → -0.04 -2.32 -0.23", "Si -2.36 0.11 -0.11 → -2.44 0.16 -0.14", "Si 2.22 0.15 -0.15 → 2.12 0.08 -0.13", "Si -0.10 0.11 -2.37 → -0.10 0.10 -2.29", "Si -0.10 2.37 -0.11 → -0.10 2.31 -0.10", "C -1.20 -1.00 3.19 → -1.19 -0.96 3.18", "Si -2.28 -2.08 2.08 → -2.27 -2.07 2.02", "C -1.20 -3.19 1.00 → -1.19 -3.23 0.96", "C -3.38 -0.99 0.99 → -3.42 -0.98 0.98"]}, "run_times": ["r²SCAN single point, in the DFT code, 2 runs (129 atoms): 18 to 22 s each on 16 vCPUs (AMD EPYC).", "HSE06 single point, in the DFT code, 2 runs (129 atoms): 144 to 247 s each on 16 vCPUs (AMD EPYC).", "RPA+ single point on r²SCAN's orbitals, in the DFT code, 2 runs (129 atoms): 2,009 to 2,126 s each on 32 vCPUs (AMD EPYC).", "RPA+ single point on HSE06's orbitals, in the DFT code, with no result, 2 runs (129 atoms): 968 to 1,026 s each on 32 vCPUs (AMD EPYC).", "RPA+ single point on HSE06's orbitals, in the DFT code, 2 runs (129 atoms): 1,546 to 3,282 s each on 60 vCPUs (AMD EPYC, Intel Xeon).", "CCSD(T) within RPA+ single point on HSE06's orbitals, in the DFT code, 2 runs (129 atoms): 5,676 to 5,943 s each on 60 vCPUs (Intel Xeon)."]}